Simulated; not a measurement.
{"formula": "Rb2WO4", "space_group": "C2/m", "property": "point defect", "of": {"defect": "Ta on W's site"}, "method": {"name": "HSE06 supercell at one k-point, with the atoms held where r²SCAN left them after a search in PBEsol, and corrected for its size", "program": "VASP 6.6.1, with our DFT code for the band gap and the permittivities, and pydefect 0.10.1 for the correction", "known_error": "Only two deep acceptors' levels were checked, which were 0.06 and 0.13 eV deeper than measured; it binds localised holes less deeply than our study in r²SCAN, by up to 2 eV in the widest gaps."}, "notes": ["Charges from +3 to −1 were calculated, in a supercell of 56 atoms whose images lie 10.1 Å apart. There, at one mean-value k-point, away from Γ, VASP relaxed 20 defect structures with PBEsol, and then, with r²SCAN, the best at each charge that the defect held. A relaxation stops, often at its first step in the second functional, once it is predicted to gain under 4 meV more in the first or 8 meV in the second, and that gain is counted. One that runs out of steps may have up to 50 meV left. The size correction (after Kumagai and Oba) uses a static permittivity of 5.0 to 8.0 by axis.", "Where Ta has a partly filled d or f shell, its levels are less sure, since its structures and spins come from semilocal functionals, and a hybrid too can misplace such a shell.", "This Ta has no valence electron left to give once the defect's charge is −1, so at +1 the further holes are on the host's atoms. Only the nearest neighbours are listed, so longer bonds may be left out.", "In such a compound of W, HSE06's gap may be too wide as well as too narrow, and the levels' depths err with it.", "Spin–orbit coupling is left out, though it is strong in the 5d shell of Ta, so any level or spin that involves that shell is less sure.", "The remaining notes are on the crystal's structure and ground state.", "In a wide-gap oxide of Ti, V, Nb, Ta, Mo or W, the gap in r²SCAN is typically 0 to 15% below the measured edge of absorption, by our tests."], "caution": "Some of these results are doubtful; see the notes after them.", "structure": {"cell": {"a": 12.874, "b": 6.27, "c": 7.874, "beta": 115.82}, "sites": [["Rb", "4i", 0.0104, 0, 0.2368], ["Rb", "4i", 0.3444, 0, 0.2553], ["W", "4i", 0.3257, 0, 0.7774], ["O", "4i", 0.1746, 0, 0.6258], ["O", "4i", 0.4097, 0, 0.6472], ["O", "8j", 0.1421, 0.2681, 0.0782]], "relaxed_in": "r²SCAN", "starting_structure": "a measured one from the Crystallography Open Database"}, "values": {"host_band_gap_eV": 6.17, "stable_charges": [1, -1], "further_charges_may_be_stable": true, "transition_levels": [{"charges": "+1/-1", "above_valence_band_eV": 1.93, "below_conduction_band_eV": 4.24}]}, "ground_state": {"method": "r²SCAN", "program": "our DFT code", "energy_above_hull_meV_per_atom": 0, "magnetic_order": "none"}, "notes_on_the_results": {"notes": ["VASP then ran HSE06 on four of the defect's structures and on the perfect cell, with the atoms held. Those are the states that were stable in r²SCAN or might become so, with any other spin that lay lowest in PBEsol but that neither of the two could hold, and the hybrid hasn't tested any other charge. The valence-band top is the perfect cell's highest level, moved by r²SCAN's step from its k-point to the true top, and the gap of 6.2 eV is HSE06's by our DFT code. These values leave out spin–orbit coupling, which hardly changes the ground state's gap.", "A charge of +2 isn't counted, since in r²SCAN the last carrier at +2 lies on the host, and is repelled by the defect.", "As the Fermi level rises through the gap, the defect's charge seems to go from +2 to +1, then −1. (+2/+1) isn't settled, and came out 0.30 eV above the valence-band top and 5.87 eV below the conduction-band bottom. (+1/−1) lies 1.93 eV above the valence-band top and 4.24 eV below the conduction-band bottom. It takes more than one electron at once (negative U), and there the charge 0 lies 0.24 eV higher.", "Counting from the valence-band top, the study from r²SCAN's energies, in the same gap, has (+2/+1) at 0.31 eV; (+1/0) unsettled at 1.08 eV; (0/−1) at 2.53 eV. That study's energy at a charge of 0 isn't plain r²SCAN's, whose self-interaction tends to spread a carrier. The trapped hole's energy is taken from its orbital, as calculated in the same structure without that carrier. Not all of that study's levels are settled.", "At a charge of −1, it has 4 O at 1.86 Å, where W had 4 O at 1.78 Å. At a charge of +1, it has 5 O at 1.80 to 2.05 Å, where W had 4 O at 1.78 Å, and lies 0.9 Å off the site, and 2 O atoms have moved 1.1 to 1.3 Å off their sites, and two O have formed a bond of 1.52 Å. At a charge of +2, with one unpaired electron and 94% of the atoms' spin on two O, it has 5 O at 1.78 to 2.14 Å, where W had 4 O at 1.78 Å, and lies 0.9 Å off the site, and 2 O atoms have moved 1.2 to 1.3 Å off their sites, and two O have formed a bond of 1.38 Å.", "At a charge of +2, HSE06 leaves a force of 1.4 eV/Å, net of any in the perfect cell, on an atom, so that state might gain up to some tenths of an eV by relaxing. With self-interaction taken out, the study in r²SCAN traps a hole 2.53 eV from the valence-band top, at a charge of 0. Methods can differ by half an eV or more on such a carrier, even on one structure."]}, "run_times": {"this_property": ["Our DFT code, r²SCAN single point (14 atoms, 36 k-points): 11 s on 4 vCPUs (Intel Xeon Platinum 8259CL).", "Our DFT code, HSE06 single point with band energies (14 atoms, 3×3×3 k-mesh, bands at 3 k-points): 88 s on 16 vCPUs (Intel Xeon).", "Our DFT code, r²SCAN single point with band energies (14 atoms, 75 k-points, bands at 4 k-points): 16 s on 4 vCPUs (Intel Xeon 6975P-C).", "Our DFT code, r²SCAN DFPT Γ-point phonons, permittivity and Born charges with their ground state (14 atoms, 36 k-points, further k-points of its own for the field's response): 51 s on 4 vCPUs (Intel Xeon 6975P-C).", "pydefect, finite-size charge corrections, 31 runs: 1 to 3 s each on 4 vCPUs, summing to 63 s.", "Its runs, timed or not, include those on the perfect crystal, and the semilocal search for the defect's structures."]}}